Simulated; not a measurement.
{"formula": "Ba2LaWO6", "space_group": "P2_1/c", "property": "relaxed structure and formation energy", "method": {"name": "r²SCAN+U (U = 3 eV on W)", "program": "dft", "known_error": "On oxides and halides with a U in our tests, it missed measured formation enthalpies by 0.03 eV per atom and volumes by 1% on average. Its competing phases and elements may have used any of our builds. Put on one zero, their energies agreed within 0.13 meV per atom in nine of ten, but about one magnetic run in fifty ended in another state."}, "notes": ["The values with spin–orbit coupling rest on a further run, with no atom moved and the spins started along c. All the others leave it out.", "The hull is built from a list of measured and predicted phases of these elements, in the same method. Most of those were relaxed by a learned potential and then loosely by DFT, which in a few left the potential's cell as it was.", "The energies of the metals with a U, and of O₂, F₂ and Cl₂, each have a shift that is fitted to measured formation enthalpies.", "A label such as O1 counts that element's sites, in the structure's order.", "The formation energy is relative to bcc Ba, double hcp La, W's fitted energy and O₂'s fitted energy.", "The formation energy isn't corrected for spin–orbit coupling.", "The gap in r²SCAN+U may be too narrow, but a U on Mo or W can also open a gap in a crystal that is really a metal.", "The magnetic orders were compared without spin–orbit coupling, which is strong on W, and can change which is lowest.", "r²SCAN+U can choose the wrong magnetic order, or give one to a crystal that really has none.", "A U can give moments to a compound with one d electron that really has none, as it does the metal SrVO₃, and VO₂, whose ions really pair."], "caution": "Some of these results are doubtful; see the notes after them.", "values": {"formation_energy_eV_per_atom": -3.059, "energy_above_hull_meV_per_atom": 32, "band_gap_eV": 1.08, "gap_is_direct": false, "least_direct_gap_eV": 1.18, "density_g_per_cm3": 7.17, "volume_Å3_per_atom": 16.06, "magnetic_order": "ferromagnetic", "kind_of_order_is_decided_in_this_method": false, "net_moment_μB_per_formula_unit": 1.0, "band_gap_with_spin_orbit_eV": 1.08, "dimensions_of_bonding": 3, "is_polar": false, "nearest_neighbours_Å": {"W–O": 1.93, "La–O": 2.34, "Ba–O": 2.73}, "neighbours": {"Ba": "12 O at 2.73 to 3.47 Å [distorted BaO₁₂ cuboctahedron]", "La": "6 O (2 at 2.34, 2 at 2.37 and 2 at 2.43 Å) [LaO₆ octahedron]", "W": "6 O (2 at 1.93 and 4 at 2.02 Å) [WO₆ octahedron]", "O1": "1 W at 2.02 Å, 1 La at 2.37 Å and 4 Ba at 2.73 to 3.40 Å", "O2": "1 W at 2.02 Å, 1 La at 2.34 Å and 3 Ba (1 at 2.75, 1 at 2.99 and 1 at 3.07 Å)", "O3": "1 W at 1.93 Å, 1 La at 2.43 Å and 3 Ba (1 at 2.77, 1 at 3.01 and 1 at 3.07 Å)"}, "shortest_distances_of_other_pairs_Å": {"Ba–La": 3.64, "Ba–W": 3.65}, "lowest_mixture_of_other_formulas": [{"formula": "Ba2WO5", "space_group": "Pnma", "share_of_atoms": 0.4, "formation_energy_eV_per_atom": -2.924, "structure_is_from": "the Materials Project"}, {"formula": "Ba3WO6", "space_group": "P1", "share_of_atoms": 0.333, "formation_energy_eV_per_atom": -2.936, "structure_is_by_analogy": true}, {"formula": "La2O3", "space_group": "P-3m1", "share_of_atoms": 0.25, "formation_energy_eV_per_atom": -3.771, "structure_is_from": "the Materials Project"}, {"formula": "W", "share_of_atoms": 0.017}], "energy_above_that_mixture_meV_per_atom": 32}, "structure": {"cell": {"a": 6.111, "b": 6.064, "c": 10.619, "beta": 125.26}, "sites": [["Ba", "4e", 0.2509, 0.0166, 0.7491], ["La", "2a", 0, 0, 0], ["W", "2d", 0.5, 0, 0.5], ["O", "4e", 0.2131, 0.0078, 0.2703], ["O", "4e", 0.274, 0.7042, 0.0306], ["O", "4e", 0.3369, 0.2481, 0.5302]], "relaxed_in": "r²SCAN+U (U = 3 eV on W)", "before_relaxation": {"source": "a calculated one from the Alexandria database", "space_group": "P2_1/c", "cell": {"a": 6.182, "b": 6.14, "c": 10.712, "beta": 125.18}, "sites": [["Ba", "4e", 0.2524, 0.0159, 0.7495], ["La", "2a", 0, 0, 0], ["W", "2d", 0.5, 0, 0.5], ["O", "4e", 0.2094, 0.009, 0.2686], ["O", "4e", 0.2762, 0.7093, 0.0316], ["O", "4e", 0.3327, 0.2475, 0.5316]]}}, "notes_on_the_results": {"notes": ["DFT reaches this structure both by itself and after a learned potential has taken the relaxation's first steps. No distortion of lower symmetry was looked for, except any that an order of spins or orbitals brings, so the crystal may be unstable against one.", "Through its 12 O, Ba shares faces with 6 Ba, 4 La and 4 W, and corners with 12 Ba. Through its 6 O, La shares faces with 8 Ba, and corners with 6 W. Through its 6 O, W shares faces with 8 Ba, and corners with 6 La.", "Another structure of this formula, one from the Materials Project in space group C2/m, lies 2 meV per atom below the crystal, which counts as a tie, and has nearly the same volume.", "The lowest calculated mixture of competing phases rests on the fitted energy of W, with which that metal's compounds are usually off by 0.1 eV for each of its atoms, and seldom by over 0.3. Alloys and other metal-rich compounds of W are left out in r²SCAN+U, and one of them might lower the mixture.", "The magnetic order is undecided, since the lowest states are too close to rank with confidence.", "The gap depends on the order: in r²SCAN+U and on the same k-points, another state, with opposed spins and no net moment, has a gap that is 0.21 eV wider.", "Occupations of the d shells' natural orbitals, out of 1 for each spin, with U = 3 eV on W: W, majority 0.96, 0.39, 0.36, 0.31, 0.29 and minority 0.37, 0.36, 0.26 × 2, 0.21.", "The electrons with a U may settle in several states, and this is the lowest that a search found in this cell.", "The band gap is indirect, from the zone-boundary point k = (0, 0.5, 0.5) to Γ. Both edges of the gap belong to the majority spin. The least direct gap within one spin lies at a point near k = (0, 0, 0.33). Here k is in the reciprocal axes of the conventional cell."]}, "run_times": {"relaxation_and_ground_state": ["The learned potential PET-MAD, first guess at the structure, which DFT may not use (20 atoms): 16 s on 4 vCPUs (AMD EPYC).", "r²SCAN+U single point, 10 runs (20 atoms): from 19 s (36 k-points, light settings) to 2.8 min (36 k-points, spin-polarised) on 4 vCPUs, summing to 13 min.", "r²SCAN+U single point, 10 runs (spin-polarised): from 13 s (20 atoms, 36 k-points, light settings) to 37 s (80 atoms, 8 k-points, light settings) on 16 vCPUs, summing to 4.1 min.", "r²SCAN+U search for the lowest filling of the orbitals, 3 runs (20 atoms, 8 k-points, spin-polarised, light settings): 2.1 to 7.0 min each on 4 vCPUs, summing to 15 min.", "r²SCAN+U relaxation, 2 runs (20 atoms, spin-polarised): 28 s (24 k-points, 8 steps) and 91 s (75 k-points, 12 steps) on 16 vCPUs (AMD EPYC).", "r²SCAN+U single point with band energies, 5 runs (20 atoms, spin-polarised): from 16 s (24 k-points, bands at 19 k-points) to 36 s (108 k-points, bands at 92 k-points) on 16 vCPUs (AMD EPYC), summing to 1.9 min.", "r²SCAN+U+SOC single point with band energies (20 atoms, 24 k-points, bands at 19 k-points): 2.3 min on 16 vCPUs (AMD EPYC).", "Together these used 4.6 vCPU-hours."]}}